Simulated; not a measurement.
{"formula": "C11H15N5O6", "space_group": "P2_1", "property": "spin–orbit splittings at the band edges", "method": {"name": "r²SCAN with spin–orbit coupling", "program": "dft", "known_error": "In our tests on 11 semiconductors with no atom heavier than tellurium, r²SCAN's split-off energies were typically 5% under the measured ones (in Carrier and Wei, arXiv:cond-mat/0403409), while its gaps are usually too narrow, and its spin splittings have had only one test against measurement (Sakano et al., arXiv:1205.3005)."}, "notes": ["The bands, and so the gap, were made self-consistent with spin–orbit coupling, with no atom moved.", "Coordinates of k are in the reciprocal axes of the conventional cell.", "The remaining notes are on the crystal's structure and ground state.", "In a crystal of molecules, the gap in r²SCAN+rVV10 was typically 35 to 45% narrower than by G₀W₀ in our tests."], "values": {"r²SCAN_gap_without_the_coupling_eV": 2.16, "r²SCAN_gap_with_the_coupling_eV": 2.16, "valence_top_at": "near k = (0.5, 0, −0.17)", "conduction_bottom_at": "near k = (0.5, 0, −0.17)", "valence_spin_splitting_meV": 0, "valence_spin_splitting_coefficient_α_eV_Å": "under 0.05", "conduction_spin_splitting_meV": 0, "conduction_spin_splitting_coefficient_α_eV_Å": "under 0.05"}, "structure": {"cell": {"a": 4.638, "b": 7.373, "c": 18.569, "beta": 95.08}, "sites": [["C", "2a", 0.0103, 0, 0.3402], ["C", "2a", 0.011, 0.1425, 0.1618], ["C", "2a", 0.0515, 0.0691, 0.6572], ["C", "2a", 0.0794, 0.4159, 0.0956], ["C", "2a", 0.1462, 0.8712, 0.3969], ["C", "2a", 0.1658, 0.3068, 0.1553], ["C", "2a", 0.1834, 0.9587, 0.2762], ["C", "2a", 0.1954, 0.3776, 0.821], ["C", "2a", 0.1975, 0.703, 0.3515], ["C", "2a", 0.21, 0.6032, 0.8923], ["C", "2a", 0.2804, 0.7228, 0.9507], ["H", "2a", 0.0076, 0.8418, 0.4401], ["H", "2a", -0.0114, 0.472, 0.3003], ["H", "2a", 0.0217, 0.1422, 0.3561], ["H", "2a", 0.0955, 0.4131, 0.423], ["H", "2a", 0.1915, 0.5438, 0.091], ["H", "2a", 0.2161, 0.4635, 0.6729], ["H", "2a", 0.2543, 0.138, 0.6742], ["H", "2a", 0.2354, 0.2497, 0.7955], ["H", "2a", 0.38, 0.0384, 0.2768], ["H", "2a", 0.3922, 0.6325, 0.3742], ["H", "2a", 0.4012, 0.8557, 0.577], ["H", "2a", 0.3812, 0.0751, -0.0014], ["H", "2a", 0.43, 0.173, 0.4379], ["H", "2a", 0.4809, 0.8828, 0.4707], ["H", "2a", 0.4678, 0.2783, 0.9565], ["O", "2a", 0.0856, 0.9791, 0.5905], ["O", "2a", 0.251, 0.7708, 0.2809], ["O", "2a", 0.4162, 0.9468, 0.4253], ["O", "2a", 0.4245, 0.3125, 0.2666], ["O", "2a", 0.432, 0.3059, 0.4457], ["O", "2a", 0.4496, 0.9948, 0.8169], ["N", "2a", 0.0172, 0.9935, 0.2068], ["N", "2a", 0.1307, 0.8794, 0.9551], ["N", "2a", 0.335, 0.4384, 0.8804], ["N", "2a", 0.3926, 0.3746, 0.2041], ["N", "2a", 0.4916, 0.6882, 0.0018]], "relaxed_in": "r²SCAN+rVV10", "starting_structure": "a measured one from the Crystallography Open Database"}, "ground_state": {"method": "r²SCAN+rVV10", "program": "dft", "energy_above_hull_meV_per_atom": 288, "magnetic_order": "none"}, "notes_on_the_results": {"notes": ["Without the coupling, neither edge is a threefold level that lies clear of the other bands, so no split-off energy is given.", "Spins at the valence edge: the band's two branches lie within 1 meV of each other. Near the zone-boundary point k = (0.5, 0, 0) they have no splitting that is linear in k, or one with a coefficient under 0.05 eV Å.", "Spins at the conduction edge: the band's two branches lie within 1 meV of each other. Near the zone-boundary point k = (0.5, 0, 0) they have no splitting that is linear in k, or one with a coefficient under 0.05 eV Å.", "The remaining notes are on the crystal's structure and ground state.", "Its volume ends 6% smaller than in the measured structure from which it began. The calculation leaves out thermal and zero-point expansion."]}, "run_times": {"this_property": ["r²SCAN single point, 2 runs (74 atoms): 14 s (18 k-points) and 27 s (64 k-points) on 16 vCPUs (AMD EPYC).", "r²SCAN single point with band energies, 3 runs (74 atoms, 18 k-points): from 20 s (bands at 17 k-points) to 37 s (bands at 51 k-points) on 16 vCPUs (AMD EPYC), summing to 89 s.", "r²SCAN+SOC single point with band energies (74 atoms, 18 k-points, with a search for the band edges over many further k-points): 3.2 min on 16 vCPUs (AMD EPYC).", "Together these used 87 vCPU-minutes."]}}